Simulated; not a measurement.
{"formula": "Zn2SiO4", "space_group": "Imma", "property": "elastic stiffness", "method": {"name": "r²SCAN, from the stresses under strains of about 1% with the atoms relaxed, at 0 K", "program": "dft", "known_error": "In our tests of r²SCAN on semiconductors and insulators without moments, the bulk modulus was typically 6% from the measured one (167 crystals), and the shear modulus 4%, mostly too high (57)."}, "notes": ["The constants are the independent ones, in Voigt's notation, with x along a and y in the plane of a and b.", "The first three moduli are a polycrystal's, as Hill's means of Reuss's and Voigt's bounds, and they give the sound speeds and the Debye temperature. The hydrostatic bulk modulus is a single crystal's, in the limit of zero pressure. The minimum conductivity is Cahill's estimate of what vibrations alone would carry in the same solid fully disordered, at high temperature, and isn't the crystal's.", "An elastically stable crystal can still have unstable vibrations.", "The remaining notes are on the crystal's structure and ground state.", "A real form can lie above another if it is made at high pressure or temperature. DFT can also misrank two forms, as r²SCAN puts rutile above anatase, and hcp Co above bcc.", "The gap in r²SCAN is typically 20 to 30% too narrow, by our tests."], "caution": "The crystal's structure or ground state is in some doubt; see the notes after the results.", "values": {"bulk_modulus_GPa": 189, "shear_modulus_GPa": 74.7, "young_modulus_GPa": 198, "poisson_ratio": 0.33, "elastically_stable": true, "elastic_constants_GPa": {"C11": 341, "C12": 120, "C13": 150, "C22": 346, "C23": 137, "C33": 227, "C44": 80.5, "C55": 89.6, "C66": 51.1}, "density_g_per_cm3": 5.35, "hydrostatic_bulk_modulus_GPa": 186, "bulk_modulus_bounds_GPa": [186, 192], "shear_modulus_bounds_GPa": [71.3, 78.1], "universal_anisotropy_index": 0.51, "bulk_over_shear_modulus": 2.53, "young_moduli_along_x_y_z_GPa": [239, 260, 138], "linear_compressibilities_along_x_y_z_per_TPa": [1.24, 1.37, 2.75], "longitudinal_sound_speed_km_per_s": 7.35, "transverse_sound_speed_km_per_s": 3.74, "mean_sound_speed_km_per_s": 4.19, "debye_temperature_K": 581, "minimum_lattice_thermal_conductivity_W_per_m_K": 1.8}, "measured": ["Measured on Zn2SiO4 (willemite, R-3): Debye temperature 815 K (298 K, calorimetric, effective value from room-temperature heat capacity).", "Measured on Zn2SiO4 (willemite, R-3): Debye temperature 815 K (298 K, calorimetric, effective value from heat capacity at room temperature).", "Measured: density 5.34 g/cm³ (beta (modified spinel))."], "structure": {"cell": {"a": 5.736, "b": 11.498, "c": 8.389}, "sites": [["Zn", "4a", 0, 0, 0], ["Zn", "4e", 0, 0.25, 0.0303], ["Zn", "8g", 0.25, 0.6258, 0.25], ["Si", "8h", 0, 0.1208, 0.3828], ["O", "4e", 0, 0.25, 0.285], ["O", "4e", 0, 0.25, 0.7852], ["O", "8h", 0, 0.012, 0.2571], ["O", "16j", 0.2367, 0.123, 0.4916]], "relaxed_in": "r²SCAN", "starting_structure": "a measured one from the Crystallography Open Database"}, "ground_state": {"method": "r²SCAN", "program": "dft", "energy_above_hull_meV_per_atom": 83, "magnetic_order": "none"}, "notes_on_the_results": {"notes": ["The remaining notes are on the crystal's structure and ground state.", "The crystal lies 83 meV per atom above another structure of this formula, a measured one (COD 9007627) in space group R-3."]}, "run_times": {"this_property": ["r²SCAN relaxation in a fixed cell for the elastic constants, 7 runs (28 atoms, 72 k-points): from 11 s (2 steps) to 20 s (5 steps) on 16 vCPUs (AMD EPYC), summing to 2.0 min."]}}